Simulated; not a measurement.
{"formula": "Hf2MnB2", "space_group": "P4/mbm", "property": "plasma frequency and Fermi velocity", "method": {"name": "r²SCAN", "program": "The DFT code and BoltzTraP2 26.3.1", "known_error": "In our tests on 28 metals, its plasma frequencies missed the measured ones by 13% in the median and were mostly too high, most of all in the magnets Fe and FeSn, at 1.7 and 2.6 times the measured."}, "notes": ["BoltzTraP2 interpolated the bands from 165 irreducible k-points. The sums over the Fermi surface are at 300 K, without spin–orbit coupling. The plasma frequency is Drude's, unscreened. All electrons are taken to have one mean free path λ, which isn't calculated. Correlations that make electrons heavier are left out."], "structure": {"cell": {"a": 6.071, "c": 3.336}, "sites": [["Hf", "4g", 0.1851, 0.6851, 0], ["Mn", "2b", 0, 0, 0.5], ["B", "4h", 0.3947, 0.8947, 0.5]], "relaxed_in": "r²SCAN", "starting_structure": "a calculated one, made by putting other elements into a structure from the Materials Project or the Crystallography Open Database and relaxing it with the learned potential PET-OMat"}, "values": {"plasma_frequency_eV": 3.29, "rms_fermi_velocity_1e5_m_per_s": 4.23, "resistivity_times_mean_free_path_1e-16_ohm_m2": 20.0, "lowest_plasma_frequency_eV": 2.43, "highest_plasma_frequency_eV": 4.55, "resistivity_times_mean_free_path_along_best_axis_1e-16_ohm_m2": 10.3, "resistivity_times_mean_free_path_along_worst_axis_1e-16_ohm_m2": 37.8}, "ground_state": {"method": "r²SCAN", "program": "dft", "energy_above_hull_meV_per_atom": 63, "magnetic_order": "none"}, "notes_on_the_results": {"notes": ["The plasma frequency is 2.43 eV in the ab plane and 4.55 along c, with a root mean square of 3.29. On their own k-mesh, these sums have 0.29 states per eV and atom at the Fermi level.", "The resistivity times λ is 37.8 × 10⁻¹⁶ Ω m² in the ab plane and 10.3 along c, with a harmonic mean of 20.0."]}, "run_times": {"this_property": ["r²SCAN single point with band energies (10 atoms, 350 k-points, bands at 74 k-points): 18 s on 4 vCPUs (AMD EPYC).", "r²SCAN single point with band energies, 2 runs (10 atoms, 350 k-points): 8 s (bands at 165 k-points) and 11 s (bands at 320 k-points) on 16 vCPUs (AMD EPYC).", "BoltzTraP2, band interpolation and Boltzmann transport, 2 runs (10 atoms, 8 bands): 3 s (74 irreducible k-points) and 4 s (165 irreducible k-points) on 4 vCPUs (AMD EPYC).", "Together these used 6.7 vCPU-minutes."]}}